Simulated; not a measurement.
{"material": "amorphous LaPO₄ on 4H-SiC", "family": "amorphous insulators on GaN and silicon carbide", "design": {"channel": "4H-SiC", "host": "La", "guest": "P", "share": 0.5, "nitrogen": 0}, "what": "band alignment of amorphous LaPO₄ on 4H-SiC(0001)", "method": "The line-up is the mean of 10 stacks in r²SCAN, and the insulator's edges are the median of 6 vibrating cells in dielectric-dependent PBE0. All were quenched with the learned potential PET-MAD. The channel's edges are HSE06's, with spin–orbit coupling. The code is our DFT code, but for the channel's lattice and spin–orbit shift and the permittivity, which are VASP's. The interfaces are abrupt, with no interlayer. A stack has a gap if r²SCAN gives it over 0.3 eV at its one k-point. The others are averaged in, and the barriers are unsound if they are the majority. The optical permittivity is from r²SCAN in VASP.", "check_against_measurements": {"summary": "Barriers for holes were compared with 18 photoemission values from three groups, mostly of simple oxides on GaN. A change of insulator within one group's values was 0.63 eV off, against 1.03 eV for predicting no change, but among the metal oxides alone it was hardly better than predicting no change. Barriers for electrons failed the same check (1.6 eV off, no better than no change), and oxynitrides, the interface's own dipole and the other properties are unchecked.", "properties": {"barrier for holes": {"bar": "missed, with an error in a change of 0.63 eV, where 0.5 was allowed and predicting no change gives 1.03", "least_change_taken_as_resolved": "0.65 eV"}}, "failed": {"barrier for electrons": "an error in a change of 1.63 eV, against a bar of 0.50 and 1.60 for predicting no change"}}, "known_limit": "Against 12 measured cases on GaN and SiC, ten of this method's conduction edges were within about 0.8 eV, as often high as low. MgO's was about 3 eV too low, and that of an oxide of Al and Ti 1.5 eV too high. So a change in the barrier for electrons between insulators was no better than predicting none.", "caveats": ["By our own rule, a cell is partly crystallised if its cations' strongest Bragg peak is over half a perfect crystal's. Glassy ones have 0.15 to 0.4 of it, and some lie between.", "The hybrid's gaps of these glasses can miss those of real films by about 2 eV either way. Silica's is 9.9 eV against a measured 8.9 (Afanas'ev and Stesmans, 2000), and MgO's barriers on GaN are 2.3 eV for holes and 0.1 for electrons, against a measured 1.2 and 2.8 (Supardan and colleagues, 2019)."], "percent_of_stacks_with_a_gap": 80.0, "channel_gap_ev": 3.137, "values": {"electron_barrier_ev": 2.459, "hole_barrier_ev": 1.899, "insulator_gap_ev": 7.495, "density_g_cm3": 4.287, "optical_permittivity": 3.006}, "standard_errors_of_sampling": {"electron_barrier_ev": 0.15, "hole_barrier_ev": 0.159, "insulator_gap_ev": 0.06, "density_g_cm3": 0.056, "optical_permittivity": 0.032}, "partly_crystallised_but_counted_with_the_rest": {"stacks": "0 of 10", "cells_of_the_glass": "0 of 6"}, "definitions": "The barrier for holes is the channel's valence edge less the insulator's, and that for electrons is the insulator's conduction edge less the channel's. By our own rule, the glass's valence edge passes over one filled level for every 20 anions, which in oxides usually puts it 0.2 to 0.7 eV under the highest, and with nitrogen can put it further. Its conduction edge passes over up to as many empty levels that are spread over fewer than ten atoms.", "run_times": ["r²SCAN and HSE06 on the channel's crystal in our DFT code (8 atoms): 8 s on 16 vCPUs (Intel Xeon).", "melt, quench and vibrations of the glass with PET-MAD, 6 runs (102 atoms): 2,076 to 2,611 s each on 4 vCPUs (AMD EPYC).", "r²SCAN relaxation of the glass in our DFT code, 6 runs (102 atoms): 250 to 768 s each on 16 vCPUs (AMD EPYC, Intel Xeon).", "levels of the glass in our DFT code, once with HSE06 and twice with dielectric-dependent PBE0, 6 runs (102 atoms): 249 to 305 s each on 16 vCPUs (AMD EPYC).", "melt and quench of the insulator on the channel with PET-MAD, 10 runs (276 atoms): 1,355 to 2,078 s each on 16 vCPUs (AMD EPYC).", "r²SCAN relaxation of the stack in our DFT code, 10 runs (372 atoms): 256 to 1,063 s each on 16 vCPUs (AMD EPYC, Intel Xeon)."]}